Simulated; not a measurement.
{"material": "amorphous Sb₂₁Se₇₉", "nominal_atomic_percent": {"Sb": 21.0, "Se": 79.0}, "how_its_cells_were_made": "A learned potential (a NEP) made 4 melts of about 100 atoms. Molecular dynamics on the forces of r²SCAN+rVV10, by our DFT code at Γ and a low cutoff, cooled them from 1200 to 300 K at 14 K/ps, under 0.3 GPa. The same functional and build, without spin, then relaxed each glass's atoms and volume at 0 K. The load was chosen to bring six trial glasses near their measured densities when a learned potential cooled them. So fast a quench leaves more disorder than a real glass has, and keeps some of its melt's bonds. The composition may really crystallise or unmix.", "cell": "Number 2 of 4. One cell's values scatter about the glass's.", "atoms_in_the_cell": {"Sb": 20, "Se": 77}, "structure": {"method": "A quench on DFT's forces, last relaxed in r²SCAN+rVV10 by our DFT code.", "cubic_cell_side_angstrom": 14.485, "positions_angstrom": {"Sb": [[9.26, 7.14, 3.69], [12.43, 6.43, 13.61], [9.58, 6.88, 10.47], [4.43, 8.36, 2.69], [5.0, 12.21, 4.05], [4.49, 12.13, 7.68], [3.6, 7.42, 6.5], [0.68, 2.4, 14.11], [3.77, 11.31, 12.27], [7.7, 10.28, 1.61], [8.0, 2.2, 2.78], [0.97, 8.83, 14.26], [11.8, 10.14, 11.91], [14.15, 12.63, 6.36], [14.44, 3.38, 7.15], [6.11, 9.29, 8.88], [3.21, 5.88, 10.3], [11.06, 5.9, 6.79], [6.84, 5.27, 7.93], [12.38, 13.27, 9.3]], "Se": [[5.79, 0.8, 2.59], [0.38, 13.48, 0.74], [6.56, 7.29, 10.44], [7.61, 4.26, 1.22], [9.68, 5.11, 2.0], [0.79, 6.41, 12.94], [10.65, 0.6, 8.56], [8.45, 2.09, 12.44], [3.06, 5.21, 7.81], [1.6, 0.01, 13.5], [13.45, 5.7, 7.76], [12.71, 2.82, 5.29], [10.95, 10.39, 6.58], [1.68, 14.29, 5.96], [12.15, 6.53, 11.07], [7.2, 7.82, 7.05], [12.8, 8.89, 14.45], [12.67, 10.58, 3.68], [10.73, 3.36, 6.4], [11.37, 12.34, 13.2], [5.3, 2.31, 7.95], [4.68, 0.76, 0.51], [3.47, 3.15, 4.96], [3.21, 10.6, 1.85], [9.98, 9.19, 2.21], [1.11, 7.25, 5.62], [6.3, 13.16, 6.16], [6.48, 8.02, 1.14], [7.31, 1.4, 8.71], [2.74, 14.06, 8.02], [14.42, 0.54, 9.55], [10.61, 1.95, 11.54], [5.37, 3.89, 13.01], [9.0, 4.54, 9.21], [12.09, 14.24, 3.89], [5.98, 5.84, 4.56], [11.72, 6.7, 4.35], [6.74, 10.24, 4.01], [9.75, 13.56, 7.0], [1.48, 14.39, 2.59], [7.8, 4.63, 5.56], [10.01, 11.43, 10.28], [4.68, 2.75, 11.06], [12.81, 8.94, 6.85], [11.8, 3.24, 13.09], [11.98, 12.45, 2.39], [0.86, 6.98, 10.66], [9.59, 9.95, 8.47], [12.72, 1.82, 0.24], [6.05, 13.83, 11.67], [3.73, 8.7, 12.35], [13.42, 2.67, 9.41], [9.94, 0.02, 4.88], [3.97, 2.96, 0.2], [3.44, 10.87, 5.64], [9.42, 9.19, 12.6], [0.94, 11.5, 8.35], [8.27, 0.24, 13.86], [1.11, 8.06, 3.41], [5.96, 8.0, 12.66], [4.68, 11.57, 0.27], [12.9, 13.56, 11.81], [4.94, 1.46, 5.69], [1.02, 10.6, 12.49], [3.5, 8.72, 8.77], [3.46, 6.65, 0.93], [4.77, 4.26, 3.36], [13.85, 9.72, 8.79], [1.47, 6.09, 2.11], [6.53, 11.59, 12.11], [2.43, 3.37, 10.77], [8.79, 5.6, 12.58], [6.86, 13.7, 9.39], [0.38, 11.15, 4.31], [9.58, 0.81, 1.25], [1.29, 2.26, 2.16], [9.64, 7.28, 14.08]]}}, "density": {"method": "The volume that r²SCAN+rVV10 gave in our DFT code, after its own quench.", "known_error": "It wasn't checked against measurements of glasses with Sb or Te.", "g_per_cm3": 4.65}, "thermal_conductivity": {"method": "Calculated by the harmonic theory of Allen and Feldman, in r²SCAN+rVV10 without spin, by our plane-wave PAW DFT code. That relaxed the cell's atoms again at its volume, to 0.003 eV/Å, and found its force constants by perturbation theory, at 300 eV and Γ. They were interpolated to 4×4×4 wavevectors, with the long-ranged forces of the Born charges. A mode's diffusivity sums its couplings to the others by the heat flux, and we gave that sum's delta function a Gaussian's standard deviation of 0.35 meV, which is four spacings of the lower half of the modes. The modes have Bose–Einstein statistics, and the structure is frozen at every temperature. Anharmonicity, the long free paths of sound waves, any electrons' heat and a film's interfaces are left out.", "known_error": "It usually reads low, and it failed its check on changes. For about 35 chalcogenide glasses and films at room temperature, it gave a median of about 0.75 of the measured value, and 0.6 to 1.15 for eight in ten. Most bulk selenides read about 0.7, as did Ge₂Sb₂Te₅, the best-measured film, while one laboratory's films and two Te-rich glasses mostly read high. It followed the changes among bulk Ge–Ga–Se glasses, but among like tellurides it did worse than assuming none. Other temperatures are unchecked, and many such glasses soften or crystallise below 600 K. Those checks were on cells that learned potentials had cooled, and none has tested cells that DFT cooled.", "at_300_k_w_per_m_k": 0.129, "along_x_y_and_z_at_300_k_w_per_m_k": [0.131, 0.114, 0.141], "by_temperature_w_per_m_k": {"100 K": 0.119, "150 K": 0.125, "200 K": 0.127, "250 K": 0.128, "300 K": 0.129, "400 K": 0.129, "500 K": 0.129, "600 K": 0.13}}, "dielectric_response": {"method": "Perturbation theory in r²SCAN+rVV10 by our DFT code, on one shifted k-point, with the ions' part from the harmonic modes at Γ. One soft mode can dominate that part in a cell.", "known_error": "These weren't checked against measurements, and defect levels in a quenched cell's gap can inflate them. In 99 chalcogenide cells the electronic constant was a median 6% above that of a method in VASP, and the static one 9%.", "electronic_dielectric_constant": 8.55, "static_dielectric_constant": 13.4, "mean_born_charges_e": {"Sb": 2.55, "Se": -0.66}}, "run_times": ["r²SCAN+rVV10 relaxation, perturbation theory with a field and Allen–Feldman sums in our DFT code (97 atoms): 2,122 s on 16 vCPUs (Intel Xeon)."]}